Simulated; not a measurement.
{"formula": "Zr3.75Ti1.25Si3", "space_group": "P6_3/mcm", "property": "random alloy", "of": {"alloy": "(Zr1-xTix)5Si3", "x": 0.25}, "method": {"name": "r²SCAN on a special quasirandom cell of 64 atoms, at 0 K and without the entropy of mixing", "program": "The DFT code, and icet 4.0 for the arrangement", "known_error": "We have no test on such alloys, and in our tests on eight alloys of two metals, the mixing energy missed the measured or fitted one by 17 meV per atom on average, and by 48 in Cu–Au."}, "notes": ["Neither end member was found to have moments, and the cell was calculated without spin.", "Ti is spread evenly over 2 kinds of site, though real atoms may prefer one.", "The formation energy is relative to ω-Zr (lower in r²SCAN than its usual form), ω-Ti (lower in r²SCAN than its usual form) and diamond Si."], "structure": {"cell": {"a": 7.874, "c": 5.471}, "sites": [[{"Zr": 0.75, "Ti": 0.25}, "4d", "1/3", "2/3", 0], [{"Zr": 0.75, "Ti": 0.25}, "6g", 0.2539, 0, 0.25], ["Si", "6g", 0.6107, 0, 0.25]], "relaxed_in": "r²SCAN", "starting_structure": "one between the relaxed Zr5Si3 and Ti5Si3, both begun in the structure of Zr5Si3, which is a measured one from the Crystallography Open Database"}, "values": {"mixing_energy_meV_per_atom": 35.1, "interaction_parameter_eV_per_shared_site": 0.299, "formation_energy_eV_per_atom": -0.816, "density_g_per_cm3": 5.5, "volume_Å3_per_atom": 18.36, "volume_above_vegards_law_percent": 0.6}, "ground_state": {"method": "r²SCAN", "program": "dft", "energy_above_hull_meV_per_atom": 79}, "notes_on_the_results": {"notes": ["Among measured and predicted phases the hull is of Zr3Si2 (P4/mbm), ZrTiSi (P-62m) and Zr3Ti2Si3 (P6_3/mcm), and lies 44 meV per atom below the end members in this structure, from which the mixing energy is taken.", "The mixing energy takes the end members on the cell's own k-points, and would be 35.4 meV per atom with them on their usual meshes. In our tests on small cells of metals, the k-points left errors of up to 4 meV per atom in the mixing energy.", "The structure is the supercell's average, in Zr5Si3's symmetry, and the atoms lie up to 0.13 Å from its sites. A learned potential took the relaxation's first steps, and DFT finished it."]}, "run_times": {"this_property": ["r²SCAN single point, 9 runs (16 atoms): from 9 s (175 k-points, light settings) to 72 s (175 k-points, spin-polarised, light settings) on 4 vCPUs, summing to 3.3 min.", "r²SCAN single point, 4 runs: from 18 s (16 atoms, 441 k-points) to 32 s (32 atoms, 100 k-points, spin-polarised, light settings) on 16 vCPUs, summing to 1.7 min.", "r²SCAN relaxation (16 atoms, 175 k-points, 4 steps): 18 s on 4 vCPUs (Intel Xeon 6975P-C).", "r²SCAN single point with band energies (16 atoms, 175 k-points, bands at 96 k-points): 31 s on 4 vCPUs (AMD EPYC).", "The learned potential PET-MAD, first guess at the structure, which DFT may not use (16 atoms): 10 s on 4 vCPUs (AMD EPYC).", "r²SCAN single point, 12 runs (16 atoms): from 11 s (175 k-points, light settings) to 2.9 min (384 k-points) on 4 vCPUs (Intel Xeon), summing to 14 min.", "r²SCAN single point, 4 runs: from 10 s (16 atoms, 175 k-points, spin-polarised, light settings) to 3.7 min (64 atoms, 96 k-points) on 16 vCPUs, summing to 5.0 min.", "r²SCAN relaxation, 3 runs: from 14 s (16 atoms, 200 k-points, 5 steps) to 3.5 min (64 atoms, 40 k-points, 4 steps) on 16 vCPUs (Intel Xeon), summing to 4.0 min.", "r²SCAN single point with band energies (16 atoms, 216 k-points, bands at 104 k-points): 22 s on 16 vCPUs (Intel Xeon).", "The learned potential PET-MAD, relaxations of the shaken end members, with the choice of their supercell, 2 runs: 21 s (64 atoms) and 64 s (128 atoms) on 4 vCPUs.", "HSE06 single point with band energies, 2 runs (16 atoms, bands at 5 k-points): 74 s (80 k-points) and 89 s (96 k-points) on 16 vCPUs (Intel Xeon).", "icet and the learned potential PET-MAD, search for a special quasirandom structure, and its relaxation to start DFT from (64 atoms): 29 s on 4 vCPUs (Intel Xeon).", "Together these used 5.0 vCPU-hours.", "Its runs, timed or not, include those on its pure end members."]}}